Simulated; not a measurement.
{"material": "amorphous Hf₅₁Si₃₇Al₁₂ oxide", "family": "amorphous high-κ oxides", "design": {"base": "Hf", "second": "Al", "second_percent": 12, "third": "Si", "third_percent": 37, "fourth": null, "fourth_percent": 0, "nitrogen": 0}, "nominal_atomic_percent": {"Al": 4.08, "Hf": 17.35, "O": 65.99, "Si": 12.59}, "method": "One cell of this glass, which learned potentials quenched from the melt and DFT then relaxed. One cell's values scatter about the glass's. Springs kept the hot anions from pairing. So fast a quench leaves more disorder than a real glass has, and the composition may really crystallise or unmix. VASP then calculated the cells in r²SCAN+rVV10 at one k-point, without spin. A cell counts as relaxed if no force is over 0.15 eV/Å. A learned potential proposes how the ions follow a strain or a field, and directions in which it slides are pinned. That can leave one cell's modulus a fifth too high. The moduli are Voigt's averages, an upper bound. Neighbours are counted within 1.32 times the cation's usual distance to its three nearest anions, and their means are over the cations. The mean bond length averages each kind of bond's median. The formation energy is from the elements' crystals and molecules, whose runs had their own cutoff and k-meshes, with no correction. The electrons' responses are plain r²SCAN's. The spectrum is of independent electrons on a finer mesh, with the empty bands raised by HSE06's shift. Tauc's line is fitted where α is 30,000 to 200,000 per cm, and no gap is given where it ends well below the cells' lowest transitions. The index is at 633 nm, from ε∞ in a finite field, with that spectrum's dispersion.", "check_against_measurements": {"summary": "Against measurements on dense films and bulk glasses of oxides and oxynitrides, this method's mean error, and its root-mean-square error in a change, were: density 1% low and 5% (45 cases); Young's modulus 18% low and 21% (29 cases); index 1% high and 3% (34 cases); dielectric constant κ 3% low and 37% (76 cases); Tauc gap 13% low and 23% (31 cases, and 1 with no value). Over amorphous materials of all sorts, they were 1% high and 2% for 50 bond lengths, and 1% high and 13% for 53 coordination numbers. No formation energy or thermal conductivity was compared.", "properties": {"density": {"bar": "met", "least_change_taken_as_resolved": "12%"}, "Young's modulus": {"bar": "missed, with an error in a change of 21% (23% among films), against a bar of 11% and 64% for predicting no change", "least_change_taken_as_resolved": "26%"}, "refractive index": {"bar": "missed, with an error in a change of 4.1% among films, against a bar of 3.5% and 19% for predicting no change", "least_change_taken_as_resolved": "7%"}, "dielectric constant κ": {"bar": "missed, with an error in a change of 37% (45% among films), against a bar of 15% and 90% for predicting no change", "least_change_taken_as_resolved": "57%"}, "Tauc gap": {"bar": "missed, with an error in a change of 23%, against a bar of 9% and 39% for predicting no change", "least_change_taken_as_resolved": "26%"}, "mean bond length": {"bar": "missed, with an error in a change of 2.7% among films, against a bar of 2% and 22% for predicting no change", "least_change_taken_as_resolved": "4%"}, "mean coordination number": {"bar": "missed, with an error in a change of 13% (15% among films), against a bar of 10% and 69% for predicting no change", "least_change_taken_as_resolved": "17%"}}}, "atoms_in_the_cell": {"Al": 4, "Hf": 17, "O": 66, "Si": 13}, "density_g_per_cm3": 6.079, "youngs_modulus_gpa": 106.916, "mean_coordination": 5.147, "mean_bond_length_angstrom": 1.937, "formation_energy_ev_per_atom": -3.338, "static_dielectric_constant": 10.442, "refractive_index": 1.826, "tauc_gap_ev": 5.904, "bulk_modulus_gpa": 65.364, "shear_modulus_gpa": 43.555, "electronic_dielectric_constant": 3.264, "hse06_gap_between_levels_at_gamma_ev": 5.771, "failures": [], "structure_from_the_learned_potential": {"cubic_cell_side_angstrom": 10.805, "positions_angstrom": {"Al": [[7.42, 1.831, 3.992], [1.343, 8.159, 0.552], [4.693, 10.398, 0.718], [2.244, 5.111, 1.429]], "Hf": [[4.584, 0.625, 4.181], [2.837, 8.028, 3.239], [9.454, 6.379, 7.463], [0.975, 9.273, 8.347], [5.413, 4.063, 0.037], [7.448, 1.754, 0.571], [9.527, 4.136, 10.386], [1.71, 3.352, 4.03], [0.582, 1.85, 7.411], [6.288, 6.582, 6.009], [3.806, 9.305, 6.487], [5.912, 3.4, 6.08], [3.916, 7.072, 10.521], [7.705, 5.011, 2.324], [10.0, 1.832, 2.499], [2.052, 0.585, 2.108], [10.308, 10.302, 4.884]], "O": [[2.885, 10.19, 8.243], [0.406, 0.493, 9.04], [3.236, 4.461, 2.982], [7.487, 3.984, 0.291], [0.252, 6.018, 8.754], [7.729, 8.693, 2.43], [5.526, 2.269, 0.788], [5.792, 6.189, 10.003], [2.55, 4.612, 8.464], [2.856, 1.642, 3.824], [6.485, 4.981, 7.074], [6.609, 1.761, 6.966], [9.756, 8.707, 8.243], [3.738, 9.337, 4.452], [8.982, 8.84, 4.643], [1.928, 9.325, 1.849], [8.604, 0.375, 1.814], [2.783, 1.961, 8.481], [1.152, 2.591, 2.233], [3.992, 3.363, 6.584], [0.46, 9.31, 10.356], [9.63, 4.818, 1.472], [9.476, 2.369, 0.392], [2.303, 6.73, 4.717], [9.337, 6.528, 3.193], [4.618, 8.693, 0.388], [8.472, 5.736, 9.402], [6.454, 10.589, 0.891], [0.496, 0.421, 3.441], [0.135, 3.437, 8.858], [2.527, 6.95, 1.316], [1.456, 2.835, 5.959], [5.152, 0.493, 8.875], [8.985, 10.416, 10.146], [4.528, 0.263, 6.115], [9.492, 4.708, 6.451], [7.852, 3.326, 5.014], [9.667, 2.147, 6.592], [2.271, 7.844, 9.696], [7.975, 2.784, 2.523], [0.945, 8.785, 4.403], [5.234, 5.046, 4.787], [5.7, 2.286, 4.315], [10.692, 7.009, 6.071], [1.065, 4.69, 0.02], [7.402, 1.748, 9.421], [5.723, 4.733, 2.197], [3.316, 0.439, 10.681], [1.977, 8.298, 6.809], [4.045, 0.028, 2.279], [7.869, 7.321, 6.832], [5.029, 7.877, 6.808], [6.614, 0.14, 3.498], [4.45, 6.868, 3.062], [7.594, 6.477, 1.019], [0.31, 0.633, 0.949], [9.007, 0.99, 4.263], [3.68, 5.032, 0.344], [4.849, 3.45, 9.06], [0.481, 10.645, 6.631], [10.349, 3.317, 4.18], [7.161, 6.723, 4.092], [10.746, 7.261, 1.113], [7.592, 8.186, 9.74], [7.45, 10.262, 8.079], [0.969, 5.333, 2.726]], "Si": [[7.36, 6.659, 10.229], [3.576, 3.395, 8.104], [10.543, 10.767, 10.433], [6.66, 0.889, 8.286], [4.633, 5.29, 3.311], [7.355, 10.229, 2.223], [1.215, 7.606, 5.507], [3.553, 0.615, 9.084], [8.317, 7.782, 3.653], [8.433, 9.352, 8.996], [10.488, 6.078, 2.114], [9.39, 3.381, 5.566], [1.12, 4.756, 9.181]]}}, "structure_relaxed_by_dft": {"cubic_cell_side_angstrom": 10.762, "positions_angstrom": {"Al": [[7.396, 1.804, 3.982], [1.329, 8.124, 0.553], [4.691, 10.382, 0.704], [2.226, 5.071, 1.412]], "Hf": [[4.567, 0.595, 4.184], [2.84, 8.027, 3.215], [9.39, 6.39, 7.422], [0.948, 9.186, 8.324], [5.397, 4.012, 0.051], [7.43, 1.699, 0.568], [9.483, 4.079, 10.363], [1.725, 3.352, 4.01], [0.553, 1.842, 7.379], [6.242, 6.566, 6.009], [3.794, 9.277, 6.511], [5.891, 3.396, 6.047], [3.9, 7.033, 10.471], [7.689, 4.936, 2.386], [9.989, 1.828, 2.484], [2.083, 0.606, 2.062], [10.292, 10.27, 4.845]], "O": [[2.841, 10.152, 8.243], [0.384, 0.493, 9.007], [3.24, 4.444, 2.975], [7.464, 3.918, 0.287], [0.315, 6.127, 8.611], [7.685, 8.604, 2.409], [5.483, 2.192, 0.768], [5.785, 6.13, 9.998], [2.538, 4.627, 8.424], [2.87, 1.638, 3.792], [6.515, 4.966, 7.057], [6.583, 1.75, 6.917], [9.68, 8.679, 8.22], [3.771, 9.276, 4.479], [8.953, 8.818, 4.592], [1.915, 9.295, 1.83], [8.605, 0.333, 1.838], [2.738, 1.975, 8.445], [1.186, 2.613, 2.185], [3.967, 3.382, 6.537], [0.429, 9.261, 10.321], [9.599, 4.736, 1.507], [9.463, 2.302, 0.376], [2.28, 6.684, 4.667], [9.315, 6.466, 3.215], [4.584, 8.689, 0.319], [8.478, 5.716, 9.379], [6.452, 10.518, 0.893], [0.525, 0.458, 3.426], [0.094, 3.503, 8.783], [2.523, 6.917, 1.307], [1.44, 2.806, 5.927], [5.109, 0.518, 8.879], [8.918, 10.387, 10.127], [4.485, 0.294, 6.135], [9.485, 4.744, 6.37], [7.821, 3.372, 4.935], [9.596, 2.177, 6.57], [2.252, 7.813, 9.65], [7.938, 2.732, 2.493], [0.98, 8.773, 4.354], [5.217, 5.036, 4.775], [5.684, 2.263, 4.3], [10.599, 7.081, 6.021], [1.008, 4.737, 10.749], [7.387, 1.763, 9.368], [5.711, 4.684, 2.191], [3.267, 0.475, 10.675], [1.975, 8.269, 6.763], [4.048, 10.723, 2.286], [7.82, 7.362, 6.78], [4.98, 7.82, 6.878], [6.598, 0.105, 3.506], [4.454, 6.857, 3.023], [7.597, 6.387, 1.054], [0.328, 0.622, 0.955], [8.984, 1.0, 4.269], [3.653, 4.971, 0.339], [4.835, 3.435, 9.009], [0.476, 10.611, 6.599], [10.321, 3.312, 4.139], [7.136, 6.658, 4.09], [10.696, 7.215, 1.125], [7.548, 8.144, 9.748], [7.369, 10.207, 8.061], [0.979, 5.285, 2.725]], "Si": [[7.35, 6.609, 10.228], [3.55, 3.403, 8.062], [10.485, 10.733, 10.402], [6.616, 0.896, 8.254], [4.629, 5.279, 3.291], [7.345, 10.151, 2.23], [1.208, 7.581, 5.463], [3.5, 0.634, 9.068], [8.29, 7.722, 3.646], [8.362, 9.314, 8.982], [10.448, 6.019, 2.119], [9.358, 3.398, 5.517], [1.09, 4.824, 9.098]]}}, "run_times": ["melt and quench on the learned potential PET-MAD-S 1.6 (with VASP's single points, to correct its pressure), 6 runs (97 to 100 atoms): 5,259 to 11,950 s each on 4 vCPUs (AMD EPYC).", "r²SCAN+rVV10 relaxation in VASP, 6 runs (97 to 100 atoms): 222 to 685 s each on 16 vCPUs (AMD EPYC, Intel Xeon).", "r²SCAN response to a field in VASP, 4 runs (97 to 100 atoms): 669 to 1,585 s each on 16 vCPUs (AMD EPYC, Intel Xeon).", "r²SCAN+rVV10 force constants in VASP, 4 runs (97 to 100 atoms): 601 to 710 s each on 16 vCPUs (AMD EPYC, Intel Xeon).", "r²SCAN+rVV10 elastic constants in VASP, 6 runs (97 to 100 atoms): 646 to 1,254 s each on 16 vCPUs (AMD EPYC, Intel Xeon).", "HSE06 levels in VASP, 4 runs (97 to 100 atoms): 110 to 229 s each on 16 vCPUs (AMD EPYC, Intel Xeon).", "r²SCAN optical spectrum in VASP, 4 runs (97 to 100 atoms): 458 to 823 s each on 16 vCPUs (AMD EPYC)."]}